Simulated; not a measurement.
{"step": "Si3H8* → SiH3SiH2SiH2* + H*", "covered_by": "PF3*, 3 in the cell, or 3.1 a nm²", "face": "CsCl-type RuSi(110)", "about": "Part of a network of reactions for the thermal atomic layer deposition of RuSi on itself. The slab was cut from the crystal at rev-vdW-DF2's lattice (a = 2.931 Å), and is 6.3 Å thick, with its lowest 50% of atoms held and Ru and Si outermost. In rev-vdW-DF2 it had the lowest surface energy of 8 endings of 5 low-index faces that aren't polar, each in its smallest cell, at chemical potentials midway between those of the film's equilibria with its two neighbouring solids. In rev-vdW-DF2's tests of this slab with Cl, CO and an adatom, a finer k-mesh than the energies' moved an energy of adsorption by up to 0.03 eV (1.5%), a wider cell (where the site was the same) by 0.02 eV (1.1%), and more held layers by 0.04 eV (2.2%), where the percentages are of those energies' mean size. The film is taken to be this form of the crystal, though it may grow in another, or be amorphous.", "method": "Plane-wave PAW DFT in our DFT code. rev-vdW-DF2 made the structures and vibrations, from starts that learned potentials proposed, and r²SCAN+rVV10, optB88-vdW and RPBE are single points on those structures. optB88-vdW is close kin to rev-vdW-DF2, so their agreement shows little. RPBE has no dispersion, so it binds large fragments too weakly, to the slab and to each other. A star marks what is adsorbed. Energies are electronic, with no zero-point energy unless they say so. PET-MAD ran with D3 dispersion. The slab is Ru32Si32, with its lowest 32 atoms held, in a cell of 0.97 nm² by 25 Å, with a dipole correction. Its k-mesh is 2×2 shifted for structures and 3×3 for energies, which are extrapolated from a Gaussian smearing of 0.2 eV. Each energy had a search for lower electronic states. rev-vdW-DF2's also tested for a magnet, and the other methods have spin only where it found one. In a bond or a structure the slab's atoms are marked (s) and the layer's (l), and z is from the slab's highest atom under the layer alone. Atoms count as bonded within 1.22 times the sum of their covalent radii plus 0.1 Å, and hollows of different stacking aren't told apart. Wavenumbers are with the slab held still, so by the reduced mass the stretch of a bond to one of its atoms is too low, by up to about half where that atom is much the lighter. The layer is held still too, so the stretch of a heavy atom's bond to one of its light atoms can be several times too low. The layer's copies are spectators, and whatever the equation names is added to them. Every structure has that same count, which stay whole on the slab but are arranged anew, and its energy is taken against the layer alone, as its own search arranged it, which needn't be the lowest way. What is added can squeeze the spectators into the rest of a small cell, which can cost more than on a wide face at this coverage. Only a metal atom that is added, bare or in a complex, may bond to spectators, and not if one of its ligands is their like. Any other bond to one counts as another species, and so as another step. Whether such a layer would form, or last at a process's temperature, isn't tested here. Each reactant and product is at its lowest found, in a cell of its own with the whole layer. But Si3H8* was sought by landing the free molecule, so a lower form may lie behind a barrier. A path may pass through such a form, and the values still count from the given one.", "the_layer_alone_in_rev-vdW-DF2": {"copies_by_their_bonds": {"P to 1 Ru": 3}}, "search": "The learned potential PET-MAD began 18 scans and 40 guesses with the bonds half made, tried tops in 80 further arrangements of the spectators, and refined the lowest. A further search put DFT's top on the clean face among the spectators. DFT tried only the lowest few paths, and a lower one may exist. Moves between sites, of the spectators too, are taken to be faster than the step.", "known_errors": ["Against 15 barriers of small molecules on Ru, Rh, Ir and NiAl, derived from measurements (three are those of functionals that match molecular beams, one of them RPBE), the mean absolute error was 0.41 eV (46% of the mean size) in rev-vdW-DF2, 0.50 (55%) in r²SCAN+rVV10, 0.35 (39%) in optB88-vdW and 0.16 (18%) in RPBE. On average rev-vdW-DF2 put the 7 from the gas 0.56 eV (77%) too low, the 5 splittings on the surface 0.29 eV (31%) too low and the 3 recombinations 0.28 eV (22%) too high. In rev-vdW-DF2, 29 differences between them of over 0.2 eV (0.87 on average) were 58% off, and 86% had the right sign. So rev-vdW-DF2 missed our pass mark (0.2 eV and 25%, with differences under 50% off and 85% right in sign). RPBE met it. Trends between faces are barely tested. No measured case had a halogen, a precursor or a large ligand, or was on Mo or a silicide.", "That check is of clean faces. Among spectators only two values were checked, water's binding among O on Ru and CO's barrier to burning among O on Rh (with 0.44 of a layer, against the measured 0.5), and the mean absolute error was 0.18 eV (20% of the mean size) in rev-vdW-DF2, 0.33 (37%) in r²SCAN+rVV10, 0.18 (21%) in optB88-vdW and 0.27 (30%) in RPBE. These are too few for a pass.", "A lower arrangement may exist. A fragment that is no step's reactant has seldom had such a start.", "Of 161 random states and tops on covered faces, a search twice as long from another seed found one lower by over 0.1 eV for 29 (18%), by 1.12 eV at most, and only a higher one for 25. It found one for 1 of the 2 that had none.", "In 14 random cases with no spin in the narrower cells, VASP's r²SCAN+rVV10 gave the saddles' heights over their two ends within 0.008 eV of this program's on average (1.0% of their mean size), and 0.04 eV at worst."], "outcome": "The top is a saddle that was converged on DFT's forces, with a negative curvature along its mode. DFT relaxations from its two sides gave the structures before and after it. Those could stop at 0.05 eV/Å, so either may be a shelf and no true minimum.", "top_above_the_reactants_eV": {"covered": {"rev-vdW-DF2": -0.01, "r²SCAN+rVV10": -0.06, "optB88-vdW": 0.31, "RPBE": 0.34, "range": "0.40 eV, 222% of their mean size (0.37 eV without RPBE)"}, "clean": {"r²SCAN+rVV10": 0.78, "optB88-vdW": 0.65, "RPBE": 0.78}}, "top_above_the_free_molecule_eV": {"covered": {"rev-vdW-DF2": -2.3, "r²SCAN+rVV10": -2.68, "optB88-vdW": -1.79, "RPBE": 0.04, "range": "2.72 eV, 160% of their mean size (0.89 eV without RPBE)", "signs": "differ, but only by RPBE's"}, "clean": {"rev-vdW-DF2": -3.13, "r²SCAN+rVV10": -3.46, "optB88-vdW": -2.83, "RPBE": -1.58}}, "top_above_the_products_eV": {"covered": {"rev-vdW-DF2": 0.31, "r²SCAN+rVV10": 0.34, "optB88-vdW": 0.38, "RPBE": 0.26, "range": "0.12 eV, 37% of their mean size (0.07 eV without RPBE)"}, "clean": {"r²SCAN+rVV10": 0.56, "optB88-vdW": 0.49, "RPBE": 0.63}}, "rise_of_the_top_from_the_clean_face_eV": {"r²SCAN+rVV10": 0.78, "optB88-vdW": 1.03, "RPBE": 1.62, "signs": "agree"}, "entrance": "PET-MAD pressed the molecule through the layer onto the slab and lifted it off in several ways, and DFT relaxed only the highest point of the lowest one or two, with the height of its centre held and springs that keep its bonds from stretching far, which can raise it. A point whose layer then moved by over 0.8 Å is passed over, so the easiest way in may be lower. It lay 4.7 Å from the slab, and at -0.23 eV against the free molecule in rev-vdW-DF2. So no clear barrier over the gas was seen, but the potential may hide one further in.", "rates": {"about": "By transition-state theory, at kT/h over the highest in free energy of the top and the two sides, with no tunnelling, diffusion or count of equivalent paths. Where two fragments meet, a constant is per site, and is to be multiplied by both coverages. The adsorbate's atoms vibrate harmonically on a rigid slab, with imaginary modes and those under 50 cm⁻¹ raised to that, which understates the entropy of what is loosely bound. They leave out the layer's own vibrations and the entropy of its arrangements.", "°C": [200, 300, 400], "forward": {"rev-vdW-DF2_zero_point_change_to_the_top_eV": -0.1, "rev-vdW-DF2_prefactor_over_the_top_at_300_°C_per_s": "6.5e+11", "log10_rate_constant_per_s": {"rev-vdW-DF2": [13.0, 12.8, 12.7], "r²SCAN+rVV10": [13.0, 13.1, 13.0], "optB88-vdW": [9.6, 10.0, 10.3], "RPBE": [9.2, 9.7, 10.0], "range": [3.8, 3.4, 3.0], "range_without_RPBE": [3.4, 3.1, 2.7]}}, "backward": {"rev-vdW-DF2_zero_point_change_to_the_top_eV": -0.02, "rev-vdW-DF2_prefactor_over_the_top_at_300_°C_per_s": "4.4e+12", "log10_rate_constant_per_s": {"rev-vdW-DF2": [9.5, 10.1, 10.5], "r²SCAN+rVV10": [8.6, 9.6, 10.2], "optB88-vdW": [8.8, 9.5, 9.9], "RPBE": [10.1, 10.5, 10.9], "range": [1.5, 1.0, 1.0], "range_without_RPBE": [0.9, 0.6, 0.6]}}, "from_the_gas": {"about": "Of an ideal gas that is trapped at every collision, and then either leaves or takes this step, on 15 sites a nm². It assumes a free way to where the path begins, which may be a ready hole in the layer, so the real chance may be orders of magnitude lower.", "collisions_per_site_and_s_at_10_Pa": [8400.0, 7600.0, 7000.0], "log10_chance_per_collision_if_the_way_in_is_free": {"rev-vdW-DF2": [0.0, 0.0, 0.0], "r²SCAN+rVV10": [0.0, 0.0, 0.0], "optB88-vdW": [0.0, 0.0, 0.0], "RPBE": [-7.5, -7.4, -7.3], "range": [7.5, 7.4, 7.3], "range_without_RPBE": [0.0, 0.0, 0.0]}}}, "in_rev-vdW-DF2": {"apart": {"Si3H8*": "Si to 2 Ru and 1 Si; H to 1 Ru (×2); Si to 2 Ru", "H*": "H to 1 Ru", "SiH3SiH2SiH2*": "Si to 2 Ru and 1 Si (×2); H to 1 Ru (×3); Si to 2 Ru"}, "along_the_path": {"before": {"eV_against_the_top_on_the_structures_mesh": -0.02, "parting_Si1–H4_Å": 1.66, "bonded": "Si to 2 Ru and 1 Si (×2); H to 1 Ru (×4); Si to 2 Ru"}, "top": {"eV_against_the_top_on_the_structures_mesh": 0.0, "parting_Si1–H4_Å": 1.78, "bonded": "Si to 2 Ru and 1 Si (×3); H to 1 Ru (×4)"}, "after": {"eV_against_the_top_on_the_structures_mesh": -0.07, "parting_Si1–H4_Å": 2.14, "bonded": "Si to 2 Ru and 1 Si (×2); H to 1 Ru (×4); Si to 2 Ru"}}, "at_the_top": {"bonds_to_the_slab_Å": {"Si1–Si(s)": [2.45], "Si1–Ru(s)": [2.49, 2.51], "H3–Ru(s)": [1.69], "H4–Ru(s)": [1.7], "Si5–Ru(s)": [2.44, 2.48], "Si5–Si(s)": [2.46], "H6–Ru(s)": [1.7], "Si8–Ru(s)": [2.4, 2.58], "Si8–Si(s)": [2.92], "H10–Ru(s)": [1.74]}, "own_bonds_Å": {"Si1–H2": 1.5, "Si1–H3": 1.79, "Si1–H4": 1.78, "Si1–Si5": 2.54, "Si5–H6": 1.81, "Si5–H7": 1.5, "Si5–Si8": 2.84, "Si8–H9": 1.5, "Si8–H10": 1.68, "Si8–H11": 1.49}, "bader_charge_e": 0.37, "bader_charges_e": {"Si1": 1.27, "Si5": 1.08, "Si8": 1.89}, "work_function_eV": {"the_layer_alone": 5.3, "with_it": 4.86}, "wavenumbers_cm-1": "57i 145 160 187 223 248 295 301 312 325 361 372 453 513 524 538 546 593 599 675 898 948 952 973 1273 1550 1686 1706 1747 2082 2096 2118 2179", "to_the_nearest_spectators_Å": ["H3–F(l) 2.23", "H10–P(l) 2.81", "Si1–F(l) 3.12"], "structure_Å": "Si1 0.00 0.00 1.75; H2 -0.36 0.22 3.18; H3 -1.73 -0.37 1.48; H4 -0.19 1.76 1.54; Si5 2.10 -1.43 1.74; H6 3.81 -0.87 1.54; H7 2.45 -1.67 3.18; Si8 1.03 -4.05 1.94; H9 -0.05 -3.33 2.70; H10 0.27 -5.52 1.62; H11 1.91 -4.63 2.99; Si(s) 1.05 -0.69 -0.36; Ru(s) -1.46 -0.70 -0.15; Ru(s) 0.11 1.67 -0.13; Ru(s) 3.55 -0.67 -0.13; Ru(s) 1.96 -3.08 -0.05; Si(s) -0.73 -3.05 -0.17; Ru(s) 0.20 -5.37 -0.11; F(l) -3.33 -1.18 2.81; P(l) -1.25 -7.80 2.21; F(l) 2.17 2.04 2.70"}}, "notes": ["Where a top lies below the reactants or the products, the barrier is only the rise to the higher of those."], "doubts": ["Some of these results are doubtful; see the notes after them."], "notes_on_the_results": {"doubts": ["On PET-MAD 23 of 56 starts of Si3H8* broke up, so it may split where it reaches the slab, as most of those starts put it in a ready hole in the layer. Its state is only the lowest that stayed whole.", "On PET-MAD 82 of 112 starts of Si3H8* on the clean face broke up, so it may split as it lands. Its state is only the lowest that stayed whole.", "The clean face's top moves an atom of the slab by 0.83 Å, so it doesn't simply lie on the face as that was cut."]}, "run_times": ["a search for a fragment's layers with the learned potential PET-MAD (96 atoms): 1,677 s on 16 vCPUs (AMD EPYC).", "anneals by molecular dynamics, and relaxations with a learned potential, and not DFT (76 atoms): 158 s on one shared H100.", "relaxations with a learned potential, and not DFT (76 atoms): 2 s on one shared H100.", "rev-vdW-DF2 relaxation of a slab in our DFT code, 5 runs (76 atoms): 56 to 116 s each on 16 vCPUs (AMD EPYC, Intel Xeon).", "rev-vdW-DF2 single point on a slab in our DFT code, with a search for lower electronic states, 4 runs (76 to 87 atoms): 26 to 678 s each on 16 vCPUs (AMD EPYC, Intel Xeon).", "a search for a fragment's poses with the learned potential PET-MAD (75 atoms): 944 s on 16 vCPUs (AMD EPYC).", "a search for a step's saddles with the learned potential PET-MAD, 3 runs (75 to 87 atoms): 580 to 1,213 s each on 16 vCPUs (AMD EPYC, Intel Xeon).", "a search for a fragment's poses among spectators with the learned potential PET-MAD (87 atoms): 575 s on 16 vCPUs (AMD EPYC).", "rev-vdW-DF2 search for a saddle and its ends in our DFT code, with the learned potential PET-MAD choosing the steps, 5 runs (87 atoms): 173 to 1,015 s each on 16 vCPUs (AMD EPYC, Intel Xeon).", "r²SCAN+rVV10 single point on a slab in our DFT code, with a search for lower electronic states, 2 runs (76 to 87 atoms): 159 to 335 s each on 16 vCPUs (Intel Xeon).", "optB88-vdW single point on a slab in our DFT code, with a search for lower electronic states, 2 runs (76 to 87 atoms): 38 to 74 s each on 16 vCPUs (AMD EPYC, Intel Xeon).", "RPBE single point on a slab in our DFT code, with a search for lower electronic states, 2 runs (76 to 87 atoms): 25 to 37 s each on 16 vCPUs (AMD EPYC, Intel Xeon).", "rev-vdW-DF2 force constants of an adsorbate by finite differences in our DFT code, 2 runs (87 atoms): 266 to 389 s each on 16 vCPUs (AMD EPYC, Intel Xeon)."]}